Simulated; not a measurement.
{"formula": "Cs3SrZn2F9", "space_group": "P-3m1", "property": "spin–orbit splittings at the band edges", "method": {"name": "r²SCAN with spin–orbit coupling", "program": "dft", "known_error": "In our tests on 11 semiconductors with no atom heavier than tellurium, r²SCAN's split-off energies were typically 5% under the measured ones (in Carrier and Wei, arXiv:cond-mat/0403409), while its gaps are usually too narrow, and its spin splittings have had only one test against measurement (Sakano et al., arXiv:1205.3005)."}, "notes": ["The bands, and so the gap, were made self-consistent with spin–orbit coupling, with no atom moved.", "The crystal has an inversion, which with time reversal keeps every level twofold, so no band's spins are split.", "The remaining notes are on the crystal's structure and ground state.", "The gap of a halide in r²SCAN is typically 25 to 35% too narrow, by our tests."], "structure": {"cell": {"a": 6.179, "c": 7.611}, "sites": [["Cs", "1a", 0, 0, 0], ["Cs", "2d", "1/3", "2/3", 0.3257], ["Sr", "1b", 0, 0, 0.5], ["Zn", "2d", "1/3", "2/3", 0.8467], ["F", "3e", 0.5, 0, 0], ["F", "6i", 0.1802, 0.8198, 0.6878]], "relaxed_in": "r²SCAN", "starting_structure": "a calculated one from the Alexandria database"}, "values": {"r²SCAN_gap_without_the_coupling_eV": 5.68, "r²SCAN_gap_with_the_coupling_eV": 5.67, "valence_top_at": "Γ", "conduction_bottom_at": "Γ", "valence_spin_splitting_meV": 0, "valence_spin_splitting_coefficient_α_eV_Å": 0, "conduction_spin_splitting_meV": 0, "conduction_spin_splitting_coefficient_α_eV_Å": 0}, "ground_state": {"method": "r²SCAN", "program": "dft", "energy_above_hull_meV_per_atom": 29, "magnetic_order": "none"}, "notes_on_the_results": {"notes": ["Without the coupling, neither edge is a threefold level that lies clear of the other bands, so no split-off energy is given."]}, "run_times": {"this_property": ["r²SCAN+SOC single point with band energies (15 atoms, 36 k-points, with a search for the band edges over many further k-points): 17 s on 16 vCPUs (Intel Xeon)."]}}